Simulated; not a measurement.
{"formula": "BaZr2F11", "space_group": "Ibam", "property": "plasma frequency and Fermi velocity", "method": {"name": "r²SCAN", "program": "The DFT code and BoltzTraP2 26.3.1", "known_error": "In our tests on 28 metals, its plasma frequencies missed the measured ones by 13% in the median and were mostly too high, most of all in the magnets Fe and FeSn, at 1.7 and 2.6 times the measured."}, "notes": ["BoltzTraP2 interpolated the bands from 531 irreducible k-points. The sums over the Fermi surface are at 300 K, without spin–orbit coupling. The plasma frequency is Drude's, unscreened. All electrons are taken to have one mean free path λ, which isn't calculated. Correlations that make electrons heavier are left out.", "These are the figures of the magnetic order that is given, and can change much with that order.", "The remaining notes are on the crystal's structure and ground state.", "r²SCAN can give a metal moments that are too large, or that the real one lacks, and can choose the wrong order."], "caution": "The crystal's structure or ground state is in some doubt; see the notes after the results.", "values": {"plasma_frequency_eV": 0.52, "rms_fermi_velocity_1e5_m_per_s": 0.46, "resistivity_times_mean_free_path_1e-16_ohm_m2": 93.4, "lowest_plasma_frequency_eV": 0.21, "highest_plasma_frequency_eV": 0.77, "resistivity_times_mean_free_path_along_best_axis_1e-16_ohm_m2": 47.9, "resistivity_times_mean_free_path_along_worst_axis_1e-16_ohm_m2": 378, "spin_polarisation_of_current_percent": -100}, "structure": {"cell": {"a": 7.89, "b": 10.523, "c": 12.088}, "sites": [["Ba", "4a", 0, 0, 0.25], ["Zr", "8j", 0.1293, 0.3235, 0], ["F", "4d", 0.5, 0, 0], ["F", "8j", 0.132, 0.7188, 0], ["F", "16k", 0.1027, 0.1921, 0.1221], ["F", "16k", 0.2465, 0.0832, 0.381]], "relaxed_in": "r²SCAN", "starting_structure": "a calculated one from the Alexandria database"}, "ground_state": {"method": "r²SCAN", "program": "dft", "energy_above_hull_meV_per_atom": 106, "magnetic_order": "ferromagnetic", "kind_of_order_is_decided_in_this_method": false}, "notes_on_the_results": {"notes": ["The plasma frequency is 0.77 eV along a, 0.43 along b and 0.21 along c, with a root mean square of 0.52.", "The resistivity times λ is 47.9 × 10⁻¹⁶ Ω m² along a, 116 along b and 378 along c, with a harmonic mean of 93.4.", "The mean plasma frequency is 0.00 eV for the majority spin and 0.52 eV for the minority spin, which add in squares. In these sums the two spins have 0.00 and 0.87 states per eV and atom. With one relaxation time, the current's spin polarisation is 100%, in favour of the minority spin.", "The remaining notes are on the crystal's structure and ground state.", "The magnetic order is undecided, since a rougher run with opposed spins, which are slight within the atomic spheres, ended near or below parallel spins and wasn't followed up.", "The ground state's Fermi level lies about 0.1 eV below a gap of about 6.8 eV, with 2 holes between them for every 28 atoms. The crystal's carriers and moments are those of holes in its anions' p bands. A functional without exact exchange spreads such holes too far, and so can a hybrid on the same symmetric structure. A real crystal would probably trap them, on single anions or in bonds between two, and not be a magnetic metal."]}, "run_times": {"this_property": ["r²SCAN single point with band energies, 8 runs (28 atoms, 192 k-points, spin-polarised): from 44 s (bands at 33 k-points) to 2.5 min (bands at 320 k-points) on 16 vCPUs (AMD EPYC), summing to 15 min.", "BoltzTraP2, band interpolation and Boltzmann transport, 4 runs (28 atoms, 24 bands): from 5 s (89 irreducible k-points) to 6 s (195 irreducible k-points) on 4 vCPUs (AMD EPYC), summing to 22 s.", "Together these used 3.9 vCPU-hours."]}}